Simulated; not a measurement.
{"formula": "TeO3", "space_group": "R-3c", "property": "point defect", "of": {"defect": "Mo on Te's site"}, "method": {"name": "r²SCAN supercell at one k-point, searched from several starting structures in PBEsol, relaxed in VASP, given its energies by single points in our DFT code, corrected for its size, and set against HSE06's band edges", "program": "VASP 6.6.1 for the supercells' structures, with our DFT code for their energies, our DFT code for the band edges and the permittivity, and pydefect 0.10.1 for the correction", "known_error": "This sort of defect wasn't checked systematically, but donors' levels deeper than 0.1 eV were 0.4 eV from measured ones on average, and anion vacancies' 0.6 eV; formation energies were 0.5 eV off for Schottky and Frenkel pairs, nearly all in halides, and a like calculation of neutral oxygen vacancies was 0.8 eV off. All those tests but the oxygen vacancies' had VASP's energies for the supercells, and not our DFT code's. The cells weren't relaxed again in our DFT code, which would usually change the energies only slightly."}, "notes": ["Charges from +4 to −2 were calculated, in a supercell of 64 atoms whose images lie 9.9 Å apart. There, at one mean-value k-point, away from Γ, VASP relaxed 20 defect structures with PBEsol, and then, with r²SCAN, the best at each charge that the defect held. A relaxation stops, often at its first step in the second functional, once it is predicted to gain under 4 meV more in the first or 8 meV in the second, and that gain is counted. One that runs out of steps may have up to 50 meV left. The size correction (after Kumagai and Oba) uses a static permittivity of 11.6 to 14.7 by axis.", "Where Mo has a partly filled d or f shell, its levels are less sure, since r²SCAN misplaces such a shell.", "An electron that might trap itself beside it wasn't sought. Only the nearest neighbours are listed, so longer bonds may be left out. HSE06 often makes so wide a gap too narrow, by a few tenths of an eV or, in the widest, by over 2 eV, so levels may lie further from one edge or both than is given, and one just inside the true gap may be missed. The edges' error also passes into the formation energies of charged states, and of those with a shallow or localised carrier.", "The remaining notes are on the crystal's structure and ground state.", "The gap in r²SCAN is typically 20 to 30% too narrow, by our tests."], "caution": "Some of these results are doubtful; see the notes after them.", "values": {"host_band_gap_eV": 2.93, "stable_charges": null, "transition_levels": [{"charges": "+3/+2", "above_valence_band_eV": null, "below_conduction_band_eV": null}, {"charges": "+2/0", "above_valence_band_eV": null, "below_conduction_band_eV": null}], "formation_energy_with_fermi_level_at_valence_band_top_eV": {"+3": null, "+2": null, "0": 0.43}, "formation_energy_with_fermi_level_in_mid_gap_eV": 0.43, "growth_for_these_energies": {"chemical_potentials_from_elements_at_0_K_eV": {"Mo": -6.94, "Te": -2.39}, "in_equilibrium_with": ["solid Te₂O₅ from the Materials Project", "solid MoO₃ from the Materials Project"]}, "unpaired_electrons": {"+3": null, "+2": 0, "0": 0}}, "structure": {"cell": {"a": 4.945, "c": 13.079}, "sites": [["Te", "6b", 0, 0, 0], ["O", "18e", 0.3644, 0, 0.25]], "relaxed_in": "r²SCAN", "starting_structure": "a measured one from the Crystallography Open Database"}, "ground_state": {"method": "r²SCAN", "program": "our DFT code", "energy_above_hull_meV_per_atom": 0, "magnetic_order": "none"}, "notes_on_the_results": {"notes": ["Aligned by the mean electrostatic potential, HSE06's valence-band top lies 0.90 eV below r²SCAN's, and its conduction-band bottom 0.14 eV above r²SCAN's, whose gap is 1.90 eV with the supercell's settings. These values leave out spin–orbit coupling, which hardly changes the ground state's gap. Unless it is said below, a deep level stays put while those edges move, so its depth changes by that edge's shift.", "The formation energies and levels are from single points in our DFT code with r²SCAN, at the same k-point, on the structures that VASP relaxed: the perfect cell's and the defect's at charges of +4, +3, +2, +1 and 0, and also as the trapped hole distorts it. The elements' energies are our DFT code's too, as the chemical potentials are. The structures, the spins, the orbitals that decide which states count and the relaxation that follows a capture are VASP's. So are r²SCAN's own gap and band edges above.", "At a charge of 0, it has 6 O at 1.90 Å, where Te had 6 O at 1.92 Å. At a charge of +3, with one unpaired electron and 56% of the atoms' spin on one O, it has 5 O at 1.76 to 2.07 Å, where Te had 6 O at 1.92 Å, and lies 0.4 Å off the site, and one O atom has moved 1.2 Å off its site.", "By these energies the crystal can't form from O₂ at 1000 K and 1 bar (−1.10 eV for O), so the growth that needs the least of that gas is taken, whether or not it is the best.", "The closed shell at a charge of +2 came out unstable beside a stable open one, from whose structure it wasn't started. So a lower form or spin of it may have been missed, and its energy and levels aren't settled.", "With the Fermi level at the valence-band top, the formation energy is −0.32 eV at a charge of +1. By these runs that charge is never stable.", "With the Fermi level near enough to the valence-band top its energy may be below zero, and if so it would form until it had pushed the Fermi level back.", "At one or more charges, the potentials at the distant atoms, on which the correction for the supercell's size is aligned, disagree among themselves. So that correction is unusually uncertain there, and the values that it's likeliest to spoil aren't given.", "With two or more holes, this defect may have a lower structure than the search found, since the atoms around it can then bond or move in more ways than were tried. So the values that this is likeliest to change aren't given, and the others are for the structures that were found."]}, "run_times": {"this_property": ["Our DFT code, r²SCAN single point, 8 runs: from 5 s (8 atoms, 100 k-points) to 44 s (64 atoms, 1 k-point, spin-polarised, charged cell) on 4 vCPUs, summing to 3.2 min.", "Our DFT code, HSE06 single point with band energies (8 atoms, 100 k-points, bands at 2 k-points): 22 s on 16 vCPUs (AMD EPYC).", "Our DFT code, r²SCAN single point with band energies, 2 runs (8 atoms, 6×6×6 k-mesh): 5 s (bands at 4 k-points) and 13 s (bands at 18 k-points) on 4 vCPUs.", "Our DFT code, r²SCAN DFPT Γ-point phonons, permittivity and Born charges with their ground state (8 atoms, 196 k-points, 196-point k-mesh for the density and further k-points of its own for the field's response): 22 s on 16 vCPUs (AMD EPYC).", "pydefect, finite-size charge corrections, 28 runs: 2 to 3 s each on 4 vCPUs (AMD EPYC), summing to 65 s.", "Its runs, timed or not, include those on the perfect crystal, and any on an element, but not those behind its hull of competing phases."]}}